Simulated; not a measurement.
{"property": "hyperfine couplings of a paramagnetic defect, as ESR and ENDOR would see them", "host": "β-Si₃N₄", "formula": "Si3N4", "defect": "C on a site of N", "symbol": "C_N", "charge": 0, "spin_S": "1/2", "lies_on": "site 1 of N's 2 kinds (3 Si at a mean 1.73 Å in the crystal)", "method": "Every coupling is calculated by DFT, and not measured, in the plane-wave PAW program VASP 6.6.1 (a patched build), with the tensors as in Szász, Hornos, Marsman and Gali (Phys. Rev. B 88, 075202). Each is under its method's name: the screened hybrid HSE06; DD-PBE0, an unscreened hybrid with a share of 1/ε∞ = 0.248 of exact exchange (with ε∞ from r²SCAN in our DFT code); the meta-GGA r²SCAN; or the GGA PBEsol. With less exact exchange a trapped carrier tends to spread further. The cell has 168 sites, on r²SCAN's lattice from our DFT code, with the Γ point alone, a cutoff of 400 eV and the PAW files C, N and Si_GW. The starting structure and the spin came from an earlier search over sites, shapes and spins, in r²SCAN and HSE06 in our DFT code. HSE06 relaxed it at that spin, aiming at forces under 0.05 eV/Å. Each method was then made self-consistent at that one structure and spin, from HSE06's orbitals. The contact term includes VASP's perturbative term for the core's polarisation at C and N, which VASP finds with a GGA's potential in every method. It leaves out the frozen core's polarisation at Si. The calculation is scalar-relativistic, with no spin–orbit coupling, and so has no g shift and no orbital term. It has no vibrations either. Nuclear spins, moments and abundances are from EasySpin's table, after Stone (IAEA INDC(NDS)-0658 and 0650).", "lab_check": "For nuclei other than transition-metal guests' own, the method passed its check against 73 measured couplings of 45 centres: HSE06's median error in a coupling's size was 7%, with 65 within 30%. DD-PBE0's was 7%, r²SCAN's 10% and PBEsol's 19%. HSE06's median error in 16 measured quadrupole couplings' sizes was 8%, and 58 of 71 centres had the point group of their source's model. Signs weren't checked, and many of the measured values were read from abstracts or from others' tables. Another 8 measured centres have no finished calculation.", "known_error": "In tests in HSE06 on a few centres, the largest coupling of the atom with the most spin changed by up to 7% in a cell twice as large (5 centres, in SiC, AlN, Si₃N₄ and HfO₂), by up to 3% with a higher cutoff and finer grids (9 centres), and by under 1% when relaxed further (10). In the first two of those tests, weaker couplings changed by up to 11% and 6%. All of those were at the Γ point. For five more centres in smaller cells of InGaZnO₄, In₂O₃ and ZnO, three of them at a mean-value point, the higher cutoff and finer grids changed none by over 4%. In narrower gaps the spin reaches further, and the errors are larger: for Se⁺ in Si, in PBEsol, 512 sites on a mesh changed the nearest Si's coupling by about 20%, and a weaker one by over a factor of two. Each PAW file was tested on a few small radicals or free ions, against all-electron X2C in PySCF in the same functional, with the coupling's operator by our own code. Each isotope below has VASP's error in a for the worst test with s-like spin, and for the worst with pure p or d spin, whose a comes from polarisation alone, where there was such a test. Those errors are percentages of the all-electron HSE06 value, and a positive one lies on the side away from zero. With p or d spin, much of r²SCAN's and PBEsol's difference from HSE06 in a is this error in the core's treatment, so b and the atoms' spins compare the functionals more fairly. The field gradients weren't tested in that way. Quadrupole couplings of B, Zn, Ga, Ge and In may be somewhat off. Searching 61 defects again, with three times the random moves, found a lower state at 7 of their 183 stable charges (4%).", "definitions": "Couplings are for H = S·A·I, with the state's whole spin S, and include the sign of the isotope's magnetic moment. The isotropic part a is the contact term. The axial part b is half of the dipolar principal value of largest size, so an axial tensor has a + 2b along its axis and a − b across it. At g = 2, 28.0 MHz splits a line by 1 mT. Vzz is the electric field gradient's principal value of largest size, and η is |Vxx − Vyy|/|Vzz|. In the methods other than HSE06, b and Vzz are from the principal values whose axes lie nearest to HSE06's. An atom's spin is the net spin, in electrons, of all the space that is nearer to it than to any other atom, so a vacancy's is shared among its neighbours. The parts by angular momentum are those within its PAW sphere, which misses much of a diffuse orbital and can take in some of a neighbour's. Places are in Å from the defect's middle. They and the axes are in the Cartesian frame of the primitive cell below. A small v is a vacancy.", "structure_in_HSE06": {"in_words": "One C lies on a 3-fold site of N, with 3 Si at 1.81 Å.", "atoms_as_element_x_y_z_spin": ["C 0.00 0.00 0.00 0.73", "Si -1.46 1.08 0.00 0.02", "Si -0.20 -1.80 0.00 0.02", "Si 1.66 0.72 0.00 0.02"]}, "spin_on_all_atoms_by_element": {"HSE06": {"C": 0.73, "N": 0.21, "Si": 0.06}, "DD-PBE0": {"C": 0.73, "N": 0.21, "Si": 0.06}, "r²SCAN": {"C": 0.72, "N": 0.23, "Si": 0.05}, "PBEsol": {"C": 0.65, "N": 0.27, "Si": 0.07}}, "isotopes": {"¹³C": {"I": "1/2", "γ/2π_MHz/T": 10.708, "natural_abundance_percent": 1.07, "tests_on_radicals": {"with s-like spin": {"all_electron_a_in_HSE06_MHz": 288, "VASP's_error_percent": {"HSE06": 1, "r²SCAN": 9, "PBEsol": 5}}, "with pure p spin": {"all_electron_a_in_HSE06_MHz": 83.2, "VASP's_error_percent": {"HSE06": 5, "r²SCAN": 40, "PBEsol": 19}}, "VASP's_error_in_b_in_HSE06_percent": 3}}, "²⁹Si": {"I": "1/2", "γ/2π_MHz/T": -8.465, "natural_abundance_percent": 4.6832, "tests_on_radicals": {"with s-like spin": {"all_electron_a_in_HSE06_MHz": -416, "VASP's_error_percent": {"HSE06": 1, "r²SCAN": -5, "PBEsol": 2}}, "with pure p spin": {"all_electron_a_in_HSE06_MHz": -145, "VASP's_error_percent": {"HSE06": 3, "r²SCAN": -15, "PBEsol": 8}}, "VASP's_error_in_b_in_HSE06_percent": -1}}, "¹⁴N": {"I": "1", "γ/2π_MHz/T": 3.078, "Q_barn": 0.02044, "natural_abundance_percent": 99.632, "tests_on_radicals": {"with s-like spin": {"all_electron_a_in_HSE06_MHz": 127, "VASP's_error_percent": {"HSE06": 2, "r²SCAN": 13, "PBEsol": 5}}, "with pure p spin": {"all_electron_a_in_HSE06_MHz": 26.2, "VASP's_error_percent": {"HSE06": 6, "r²SCAN": 67, "PBEsol": 22}}, "VASP's_error_in_b_in_HSE06_percent": 3}}}, "about_the_shells": "No symmetry was imposed on the runs. The approximate point group has those of the crystal's operations that keep the nearby atoms within 0.07 Å (0.2 Å in a flexible network, if its bonds match), and the main spins and their couplings within 15%, in HSE06 or on a mesh if one was run. Spins and tensors are averaged over it, since the supercell and its k-point often have less symmetry than the defect. Where they split like nuclei by more than that, the group found is too low. A shell is the nuclei of one element that lie about as far from the defect's middle and whose principal values match within about 5% of the largest, by symmetry or by chance. Its values are their mean, and its place, neighbours and axis are those of one of them. Only the defect's own atoms, those with the most spin and the most strongly coupled are given, and none that lies nearly as close to the defect's image in the next cell. The values are for one frozen structure, whose spin can be gathered on fewer atoms than ESR finds. A real centre that hops or tunnels between like distortions shows their average, and one on another of the host's sites may differ.", "approximate_point_group": "C3h", "shells": [{"nucleus": "¹³C", "count": 1, "role": "the defect's own and the one with the most spin in HSE06", "place_Å": "0.00 0.00 0.00", "neighbours": "3 Si at 1.81 Å", "spin_on_each_atom": {"HSE06": 0.73, "DD-PBE0": 0.73, "r²SCAN": 0.723, "PBEsol": 0.654}, "spin_in_its_sphere_in_HSE06": {"s": 0.021, "p": 0.366}, "isotropic_a_MHz": {"HSE06": 57.2, "DD-PBE0": 56.6, "r²SCAN": 106, "PBEsol": 44.7}, "core's_part_of_a_in_HSE06_MHz": -74.9, "axial_b_MHz": {"HSE06": 65.6, "DD-PBE0": 65.7, "r²SCAN": 66.7, "PBEsol": 59.0}, "principal_values_in_HSE06_MHz": [188, -8.39, -8.39], "axis_of_b_in_HSE06": "0.00 0.00 1.00"}, {"nucleus": "²⁹Si", "count": 3, "place_Å": "-0.20 -1.80 0.00", "from_the_nearest_atom_with_the_most_spin_Å": 1.81, "neighbours": "3 N at 1.73 to 1.74 Å and 1 C at 1.81 Å", "spin_on_each_atom": {"HSE06": 0.018, "DD-PBE0": 0.018, "r²SCAN": 0.015, "PBEsol": 0.02}, "spin_in_its_sphere_in_HSE06": {"s": -0.004, "p": -0.004, "d": 0.01}, "isotropic_a_MHz": {"HSE06": 37.4, "DD-PBE0": 37.3, "r²SCAN": 37.6, "PBEsol": 29.7}, "axial_b_MHz": {"HSE06": -1.31, "DD-PBE0": -1.31, "r²SCAN": -1.34, "PBEsol": -1.3}, "principal_values_in_HSE06_MHz": [39.4, 37.9, 34.7], "axis_of_b_in_HSE06": "0.00 0.00 1.00"}, {"nucleus": "¹⁴N", "count": 2, "place_Å": "0.00 0.00 -2.84", "from_the_nearest_atom_with_the_most_spin_Å": 2.84, "neighbours": "3 Si at 1.74 Å", "spin_on_each_atom": {"HSE06": 0.063, "DD-PBE0": 0.062, "r²SCAN": 0.066, "PBEsol": 0.078}, "spin_in_its_sphere_in_HSE06": {"s": 0.003, "p": 0.043}, "isotropic_a_MHz": {"HSE06": 7.27, "DD-PBE0": 7.21, "r²SCAN": 8.79, "PBEsol": 5.91}, "core's_part_of_a_in_HSE06_MHz": -3.31, "axial_b_MHz": {"HSE06": 3.51, "DD-PBE0": 3.49, "r²SCAN": 3.8, "PBEsol": 4.12}, "principal_values_in_HSE06_MHz": [14.3, 3.77, 3.77], "axis_of_b_in_HSE06": "0.00 0.00 1.00", "quadrupole_coupling_eQVzz/h_MHz": {"HSE06": -1.96, "DD-PBE0": -1.97, "r²SCAN": -1.92, "PBEsol": -1.68}, "η_in_HSE06": 0.0}, {"nucleus": "¹⁴N", "count": 6, "place_Å": "2.47 0.25 1.46", "from_the_nearest_atom_with_the_most_spin_Å": 2.88, "neighbours": "3 Si at 1.73 to 1.74 Å", "spin_on_each_atom": {"HSE06": 0.012, "DD-PBE0": 0.012, "r²SCAN": 0.013, "PBEsol": 0.014}, "spin_in_its_sphere_in_HSE06": {"s": 0.001, "p": 0.008}, "isotropic_a_MHz": {"HSE06": 2.24, "DD-PBE0": 2.24, "r²SCAN": 2.39, "PBEsol": 1.84}, "core's_part_of_a_in_HSE06_MHz": -0.61, "axial_b_MHz": {"HSE06": 0.82, "DD-PBE0": 0.82, "r²SCAN": 0.88, "PBEsol": 0.88}, "principal_values_in_HSE06_MHz": [3.89, 1.43, 1.39], "axis_of_b_in_HSE06": "0.79 0.23 0.57", "quadrupole_coupling_eQVzz/h_MHz": {"HSE06": -2.29, "DD-PBE0": -2.3, "r²SCAN": -2.22, "PBEsol": -2.13}, "η_in_HSE06": 0.11}, {"nucleus": "²⁹Si", "count": 6, "place_Å": "-0.21 -1.73 -2.89", "from_the_nearest_atom_with_the_most_spin_Å": 3.38, "neighbours": "4 N at 1.73 to 1.74 Å", "spin_on_each_atom": {"HSE06": 0.0, "DD-PBE0": 0.0, "r²SCAN": 0.0, "PBEsol": 0.001}, "isotropic_a_MHz": {"HSE06": 1.51, "DD-PBE0": 1.48, "r²SCAN": 1.62, "PBEsol": 1.85}, "axial_b_MHz": {"HSE06": -0.53, "DD-PBE0": -0.53, "r²SCAN": -0.55, "PBEsol": -0.53}, "principal_values_in_HSE06_MHz": [2.09, 1.99, 0.46], "axis_of_b_in_HSE06": "-0.08 0.53 0.85"}, {"nucleus": "²⁹Si", "count": 6, "place_Å": "4.04 -0.49 1.46", "from_the_nearest_atom_with_the_most_spin_Å": 4.32, "neighbours": "4 N at 1.73 Å", "spin_on_each_atom": {"HSE06": 0.001, "DD-PBE0": 0.001, "r²SCAN": 0.001, "PBEsol": 0.001}, "isotropic_a_MHz": {"HSE06": -0.93, "DD-PBE0": -0.95, "r²SCAN": -1.03, "PBEsol": -0.98}, "axial_b_MHz": {"HSE06": -0.3, "DD-PBE0": -0.3, "r²SCAN": -0.31, "PBEsol": -0.28}, "principal_values_in_HSE06_MHz": [-1.53, -0.69, -0.58], "axis_of_b_in_HSE06": "0.91 -0.41 -0.01"}, {"nucleus": "¹⁴N", "count": 3, "place_Å": "1.39 -2.49 0.00", "from_the_nearest_atom_with_the_most_spin_Å": 2.85, "neighbours": "3 Si at 1.73 Å", "spin_on_each_atom": {"HSE06": -0.001, "DD-PBE0": -0.001, "r²SCAN": -0.001, "PBEsol": 0.0}, "spin_in_its_sphere_in_HSE06": {"p": -0.001}, "isotropic_a_MHz": {"HSE06": -0.92, "DD-PBE0": -0.92, "r²SCAN": -1.02, "PBEsol": -0.89}, "core's_part_of_a_in_HSE06_MHz": 0.04, "axial_b_MHz": {"HSE06": -0.09, "DD-PBE0": -0.09, "r²SCAN": -0.09, "PBEsol": -0.09}, "principal_values_in_HSE06_MHz": [-1.1, -0.87, -0.8], "axis_of_b_in_HSE06": "0.80 0.60 0.00", "quadrupole_coupling_eQVzz/h_MHz": {"HSE06": -2.32, "DD-PBE0": -2.32, "r²SCAN": -2.25, "PBEsol": -2.16}, "η_in_HSE06": 0.17}, {"nucleus": "¹⁴N", "count": 2, "place_Å": "0.00 0.00 -5.79", "from_the_nearest_atom_with_the_most_spin_Å": 5.79, "neighbours": "3 Si at 1.73 Å", "spin_on_each_atom": {"HSE06": 0.003, "DD-PBE0": 0.003, "r²SCAN": 0.004, "PBEsol": 0.006}, "spin_in_its_sphere_in_HSE06": {"p": 0.002}, "isotropic_a_MHz": {"HSE06": 0.29, "DD-PBE0": 0.29, "r²SCAN": 0.44, "PBEsol": 0.32}, "core's_part_of_a_in_HSE06_MHz": -0.16, "axial_b_MHz": {"HSE06": 0.2, "DD-PBE0": 0.2, "r²SCAN": 0.24, "PBEsol": 0.32}, "principal_values_in_HSE06_MHz": [0.69, 0.1, 0.1], "axis_of_b_in_HSE06": "0.00 0.00 1.00", "quadrupole_coupling_eQVzz/h_MHz": {"HSE06": -2.29, "DD-PBE0": -2.3, "r²SCAN": -2.26, "PBEsol": -2.1}, "η_in_HSE06": 0.0}], "agreement_between_methods": {"about": "Each is against HSE06. The overlap is 1 − Σ|s − s′|/Σ(|s| + |s′|) over all atoms, and is 1 where their spins are the same. The counts and the mean are over the shells above that have a principal value of 5 MHz or more in HSE06, and the mean is of the changes' sizes, in the principal value whose axis lies nearest to that of HSE06's largest. DD-PBE0 has nearly HSE06's share of exact exchange in this host, so their agreement is little test.", "DD-PBE0": {"overlap_of_the_atoms'_spins": 1.0, "shells_with_the_same_sign_of_a": "3 of 3", "same_strongest_shell": true, "mean_change_in_the_largest_principal_value_percent": 0}, "r²SCAN": {"overlap_of_the_atoms'_spins": 0.98, "shells_with_the_same_sign_of_a": "3 of 3", "same_strongest_shell": true, "mean_change_in_the_largest_principal_value_percent": 14}, "PBEsol": {"overlap_of_the_atoms'_spins": 0.93, "shells_with_the_same_sign_of_a": "3 of 3", "same_strongest_shell": true, "mean_change_in_the_largest_principal_value_percent": 12}}, "host_crystal": {"space_group": "P6_3/m", "primitive_cell_Å": ["0.0000 0.0000 -2.9061", "3.8027 -6.5865 0.0000", "-7.6055 0.0000 0.0000"], "supercell_matrix": [[0, 2, 1], [0, 1, -1], [-4, -1, 0]], "nearest_image_Å": 13.2}, "run_times": ["a rough start in PBEsol or PBEsol+U, an HSE06 relaxation, and the couplings in HSE06 and then in the three other methods, in VASP (168 atoms): 3,237 s on 16 vCPUs (AMD EPYC)."]}